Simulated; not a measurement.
{"material": "amorphous Zr₆₆Ni₃₄", "nominal_atomic_percent": {"Ni": 34.0, "Zr": 66.0}, "how_its_cells_were_made": "The learned potential PET-MAD-S 1.6 cooled 6 melts of about 100 atoms (starting temperature 1800 to 2000 K) at 14 to 16 K/ps, with its pressure corrected to DFT's, to 45% of their starting temperature, and then to 300 K in a few ps. VASP, in r²SCAN at one k-point, without spin, then relaxed each glass's atoms and volume at 0 K. So fast a quench leaves more disorder than a real glass has, and the composition may really crystallise or unmix.", "cell": "Number 6 of 6. One cell's values scatter about the glass's.", "atoms_in_the_cell": {"Ni": 34, "Zr": 66}, "structure": {"method": "A learned potential's quench, relaxed in r²SCAN by VASP.", "cubic_cell_side_angstrom": 12.303, "positions_angstrom": {"Ni": [[7.39, 8.34, 4.44], [3.13, 2.82, 10.18], [2.13, 1.73, 5.29], [8.01, 10.71, 7.16], [8.12, 0.84, 11.87], [2.81, 4.3, 5.12], [3.23, 10.6, 7.53], [11.2, 9.4, 1.6], [8.67, 9.05, 11.21], [4.77, 10.99, 0.78], [6.0, 0.21, 3.94], [8.99, 7.17, 9.17], [3.79, 7.68, 2.73], [10.1, 11.27, 2.64], [2.51, 11.76, 12.24], [6.87, 6.94, 6.7], [7.01, 1.06, 9.69], [6.2, 4.39, 3.62], [9.88, 8.8, 4.11], [0.96, 8.08, 2.07], [2.71, 4.77, 11.8], [0.09, 0.26, 11.66], [4.94, 7.3, 10.43], [9.22, 0.75, 6.46], [11.43, 7.09, 8.13], [3.86, 0.85, 7.19], [0.81, 1.69, 9.57], [4.35, 3.06, 0.01], [4.4, 4.9, 7.09], [1.73, 9.94, 9.49], [1.65, 11.99, 3.88], [9.81, 3.07, 5.74], [11.89, 2.42, 1.01], [0.12, 4.79, 7.92]], "Zr": [[3.69, 0.71, 2.32], [8.14, 6.63, 11.71], [3.59, 5.29, 9.43], [7.12, 11.85, 1.76], [6.16, 2.42, 1.77], [1.75, 6.21, 3.64], [10.75, 10.94, 6.55], [10.58, 9.19, 9.41], [9.56, 1.48, 1.66], [3.9, 11.68, 5.19], [11.32, 2.11, 7.74], [3.9, 9.81, 10.82], [0.78, 9.14, 7.35], [1.21, 12.11, 6.58], [11.28, 0.99, 4.52], [6.68, 0.67, 6.41], [0.63, 4.12, 10.32], [10.51, 1.89, 10.85], [9.04, 8.39, 6.64], [5.93, 9.47, 6.22], [3.97, 8.08, 7.94], [9.58, 5.25, 7.06], [2.78, 8.83, 5.0], [5.0, 0.81, 11.58], [0.73, 5.06, 1.1], [10.41, 4.5, 0.16], [10.09, 11.08, 12.13], [0.16, 4.04, 5.51], [12.03, 11.66, 9.35], [5.82, 8.54, 0.3], [2.72, 0.18, 9.6], [3.74, 4.4, 2.22], [5.46, 5.28, 11.97], [11.14, 7.39, 11.75], [1.96, 6.26, 6.83], [7.5, 3.27, 11.22], [5.49, 11.5, 8.61], [10.25, 5.06, 9.7], [6.75, 5.61, 8.9], [8.38, 2.72, 8.28], [8.43, 11.02, 4.49], [8.6, 6.11, 4.46], [2.28, 2.96, 7.58], [1.39, 2.64, 3.11], [2.89, 7.2, 0.42], [5.55, 9.68, 3.24], [0.26, 12.17, 1.77], [4.54, 2.55, 4.9], [6.97, 10.93, 11.28], [11.59, 7.1, 5.42], [1.26, 7.26, 9.8], [6.95, 8.76, 9.21], [8.49, 8.94, 1.87], [0.7, 9.77, 11.92], [10.74, 3.91, 3.28], [8.2, 4.47, 1.87], [6.15, 6.67, 2.35], [12.22, 9.95, 3.96], [6.79, 4.12, 6.11], [5.26, 2.62, 8.65], [8.97, 11.93, 9.09], [8.08, 2.07, 4.16], [2.71, 10.04, 2.01], [4.78, 6.43, 5.07], [1.92, 2.06, 12.3], [10.79, 6.87, 2.35]]}}, "density": {"method": "The volume that VASP's r²SCAN gave after the learned potential's quench.", "known_error": "Against 31 measured amorphous metals it was 3% high on average, and its root-mean-square error in a change was 9%.", "g_per_cm3": 7.15}, "resistivity": {"method": "Calculated by the Kubo–Greenwood formula, in r²SCAN without spin, by our plane-wave PAW DFT code, at 500 eV on a shifted 3×3×3 mesh. The formula's delta function is broadened to a half-width of 0.1 eV at 1/e of its height. The conductivity is averaged over the axes. The structure is VASP's relaxed one, with no thermal motion, so the temperature enters only by the Fermi function. Spin–orbit coupling, localisation beyond the cell, and a real sample's impurities, voids and surfaces are left out.", "known_error": "It narrowly missed our bar on 93 measured amorphous metals with under 40% of Mn, Fe and Co. It was about 10% low on average, and the root-mean-square error of the logarithm was 26% (32% among films), against 53% for one constant. By a split made afterwards, the 71 that are based on transition metals give 21% against 28%, with 83% of clearly different pairs in the right order, where our bar is 85%. All ten that measure over 300 µΩ cm came out at 0.4 to 0.7 of that. Only one of the 93 held nitrogen, and none was a boride or phosphide of an early transition metal.", "cautions": ["Some of these results are doubtful; see the notes after them."], "at_300_k_microohm_cm": 167.0, "at_other_broadenings_microohm_cm": {"0.05 eV": 175.0, "0.2 eV": 156.0, "0.4 eV": 148.0}, "notes_on_the_results": {"cautions": ["In this cell, the program found no broadening at which the conductivity is level at 300 K.", "Among the checked alloys that were calculated at 100 to 200 µΩ cm, one constant did as well as this method (22%), so a small difference from another such alloy may not be real."]}}, "density_of_states": {"method": "Our sums over the same levels, in r²SCAN without spin, by our plane-wave PAW DFT code, each broadened by exp(−x²/s²) with s = 0.15 eV, and counting both spins.", "known_error": "It wasn't checked against measurements. A measured Sommerfeld coefficient is larger than the bare one, by the electrons' coupling to vibrations and spins.", "at_the_fermi_level_per_ev_and_atom": 0.99}, "run_times": ["r²SCAN ground state and Kubo–Greenwood sums in our DFT code (100 atoms): 433 s on 16 vCPUs (AMD EPYC)."]}